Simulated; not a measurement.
{"formula": "Zn4P6ON12", "space_group": "I-43m", "property": "point defect", "of": {"defect": "N on O's site"}, "method": {"name": "DD-RSH-CAM supercell at one k-point, with the atoms held where r²SCAN left them after a search in PBEsol, and corrected for its size", "program": "VASP 6.6.1, with our DFT code for the band gap and the permittivities, and pydefect 0.10.1 for the correction", "known_error": "This sort of defect wasn't checked systematically, but donors' levels deeper than 0.1 eV were 0.4 eV from measured ones on average, and anion vacancies' 0.2 eV."}, "notes": ["Charges from +1 to −1 were calculated, in a supercell of 92 atoms whose images lie 11.3 Å apart. There, at one mean-value k-point, away from Γ, VASP relaxed eight defect structures with PBEsol, and then, with r²SCAN, the best at each charge that the defect held. A relaxation stops, often at its first step in the second functional, once it is predicted to gain under 4 meV more in the first or 8 meV in the second, and that gain is counted. One that runs out of steps may have up to 50 meV left. The size correction (after Kumagai and Oba) uses a static permittivity of 8.6.", "VASP then ran DD-RSH-CAM on four of the defect's structures and on the perfect cell, with the atoms held. Those are the states that were stable in r²SCAN or might become so, and the hybrid hasn't tested any other charge. The valence-band top is the perfect cell's highest level, moved by r²SCAN's step from its k-point to the true top, and the gap of 5.7 eV is DD-RSH-CAM's by our DFT code. DD-RSH-CAM's share of exact exchange falls from 100% at short range to 24% at long range, which is the inverse of the crystal's electronic permittivity, and is half way between at 0.3 Å.", "Only the nearest neighbours are listed, so longer bonds may be left out.", "In our tests on nine oxides of Zn, Cd or main-group metals, DD-RSH-CAM's gap was always wider than the measured one, by 0.7 eV on average. So this gap may be too wide, and levels may lie nearer one edge or both than is given.", "The remaining notes are on the crystal's structure and ground state.", "The gap in r²SCAN is typically 20 to 30% too narrow, by our tests."], "caution": "Some of these results are doubtful; see the notes after them.", "structure": {"cell": {"a": 8.023}, "sites": [["Zn", "8c", 0.1483, 0.1483, 0.1483], ["P", "12d", 0.25, 0.5, 0], ["O", "2a", 0, 0, 0], ["N", "24g", 0.1374, 0.1374, 0.4015]], "relaxed_in": "r²SCAN", "starting_structure": "a calculated one from the Materials Project"}, "values": {"host_band_gap_eV": 5.69, "stable_charges": [0, -1], "further_charges_may_be_stable": true, "transition_levels": [{"charges": "0/-1", "above_valence_band_eV": 1.55, "below_conduction_band_eV": 4.14}]}, "ground_state": {"method": "r²SCAN", "program": "our DFT code", "energy_above_hull_meV_per_atom": 0, "magnetic_order": "none"}, "notes_on_the_results": {"notes": ["As the Fermi level rises through the gap, the defect's charge goes from 0 to −1. (0/−1) lies 1.55 eV above the valence-band top and 4.14 eV below the conduction-band bottom. No positive state was found to be stable in the gap (but no starting structure put a second hole into the first one's distortion).", "Counting from the valence-band top, the study from r²SCAN's energies, in HSE06's gap of 4.6 eV, has (0/−1) at 0.99 eV. That puts (0/−1) 3.64 eV below HSE06's conduction-band bottom. That study's energy at a charge of 0 isn't plain r²SCAN's, whose self-interaction tends to spread a carrier. The trapped hole's energy is taken from its orbital, as calculated in the same structure without that carrier.", "At a charge of −1, it has 4 Zn at 1.95 Å, where O had 4 Zn at 2.06 Å. At a charge of 0, with one unpaired electron and 77% of the atoms' spin on one N, it has 4 Zn at 2.00 to 2.25 Å, where O had 4 Zn at 2.06 Å.", "At a charge of 0, DD-RSH-CAM leaves a force of 0.7 eV/Å, net of any in the perfect cell, on an atom, so that state might gain up to some tenths of an eV by relaxing. With self-interaction taken out, the study in r²SCAN traps a hole 0.99 eV from the valence-band top, at a charge of 0. Methods can differ by half an eV or more on such a carrier, even on one structure.", "At a charge of +1 at least one starting structure didn't settle, or rearranged the whole cell, and is left out."]}, "run_times": {"this_property": ["Our DFT code, r²SCAN DFPT permittivity and Born charges with their ground state (23 atoms, 32 k-points, further k-points of its own for the field's response): 14 s on 16 vCPUs (AMD EPYC).", "Our DFT code, RPA@r²SCAN dielectric matrix at one q-point with its ground state (23 atoms, 2 k-points, 1,077 empty bands, 150 eV screening cutoff): 21 s on 16 vCPUs (AMD EPYC).", "Our DFT code, DD-RSH-CAM single point (23 atoms, 3×3×3 k-mesh): 20 s on 16 vCPUs (AMD EPYC).", "Our DFT code, DD-RSH-CAM's screened stand-in single point with band energies (23 atoms, 3×3×3 k-mesh, bands at 4 k-points): 66 s on 16 vCPUs (AMD EPYC).", "Our DFT code, r²SCAN single point (23 atoms, 32 k-points): 6 s on 4 vCPUs (Intel Xeon 6975P-C).", "Our DFT code, HSE06 single point with band energies (23 atoms, 3×3×3 k-mesh, bands at 4 k-points): 37 s on 16 vCPUs (AMD EPYC).", "Our DFT code, r²SCAN single point with band energies (23 atoms, 5×5×5 k-mesh, bands at 4 k-points): 12 s on 4 vCPUs (Intel Xeon 6975P-C).", "Our DFT code, r²SCAN DFPT Γ-point phonons, permittivity and Born charges with their ground state (23 atoms, 32 k-points, further k-points of its own for the field's response): 49 s on 16 vCPUs (AMD EPYC).", "pydefect, finite-size charge corrections, 18 runs: 2 to 4 s each on 4 vCPUs, summing to 47 s.", "Its runs, timed or not, include those on the perfect crystal, and the semilocal search for the defect's structures."]}}